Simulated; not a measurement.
{"formula": "Y2NiZn2", "space_group": "C2/m", "property": "orbital make-up of the electronic states", "method": {"name": "r²SCAN, with Löwdin's projections of the states", "program": "our DFT code", "known_error": "In our tests on 61 crystals, our DFT code and VASP agreed within 0.05 eV on a centre and 1 point on a share nine times in ten, but another choice of orbitals often changes a share by 10 to 60% of itself, and typically moves a centre by 0.1 eV, or by 0.3 for an early metal's d and 0.7 for a metal's p."}, "notes": ["Our DFT code projects the states on free atoms' orbitals, made orthogonal by Löwdin's method, and our own script averages over energy, so counts and shares are approximate.", "A shell's centre is the mean energy of the middle 80% of its filled states, over all its element's atoms, and its marks are the means around their 10% and 90% points. Its count includes its share of the bonds, so a formally empty shell has one too.", "In our tests against measurement (in arXiv:1505.05245 and arXiv:2007.11150), r²SCAN put the d states of Zn and Cd 1.6 to 3.2 eV too high.", "Energies are from the Fermi level, and states are counted down to −12 eV, or −17 for Y 4d and Zn 3d. A shell may have gaps between its marks, so its centre is a mean and needn't be a level. Weight in a distant band can pull a mark far out, and the centre too.", "Densities of states are of both spins, and are converged to about 5%, except beside narrow peaks and in dips. Those at the Fermi level are averaged over about 0.1 eV, so beside a steep edge they take in its tail.", "The rest of the states lies in shells that aren't named, such as most elements' outer s, or in no orbital, as between the atoms. Most metals' empty p shells aren't projected on, so their neighbours' counts and shares take in part of that weight.", "The d shell of Y is wide enough to take in part of the neighbours' states, so its weight in the filled states and at the Fermi level can be too high."], "values": {"filled_shells": {"Y 4d": {"electrons_per_atom": 2.4, "centre_eV": -1.9, "lower_mark_eV": -5.0, "upper_mark_eV": -0.3}, "Ni 3d": {"electrons_per_atom": 8.9, "centre_eV": -1.97, "lower_mark_eV": -2.7, "upper_mark_eV": -1.3}, "Zn 3d": {"electrons_per_atom": 9.9, "centre_eV": -7.32, "lower_mark_eV": -7.5, "upper_mark_eV": -7.1}}, "states_at_the_fermi_level_per_eV_per_atom": 0.7, "mean_states_per_eV_per_atom_in_ranges_from_the_fermi_level": {"−1.5 to 0 eV": 0.64, "−0.3 to 0 eV": 0.64, "0 to 0.3 eV": 0.74, "0 to 1.5 eV": 0.8}, "shares_at_the_fermi_level_percent": {"Y 4d": 58, "Ni 3d": 9, "Zn 3d": 1, "the rest": 33}, "states_at_the_fermi_level_per_eV_per_atom_of_its_element": {"Y 4d": 1.01, "Ni 3d": 0.32, "Zn 3d": 0.011}}, "structure": {"cell": {"a": 10.553, "b": 3.804, "c": 10.85, "beta": 112.07}, "sites": [["Y", "4i", 0.0011, 0, 0.3365], ["Y", "4i", 0.1926, 0, 0.1231], ["Ni", "4i", 0.3027, 0, 0.6819], ["Zn", "4i", 0.3211, 0, 0.4477], ["Zn", "4i", 0.4728, 0, 0.1092]], "relaxed_in": "r²SCAN", "starting_structure": "a calculated one from the Alexandria database"}, "ground_state": {"method": "r²SCAN", "program": "our DFT code", "energy_above_hull_meV_per_atom": 36, "magnetic_order": "none"}, "notes_on_the_results": {"notes": ["Within 1.5 eV of the Fermi level the density of states, per eV and atom and averaged over about 0.1 eV, is highest (1.00) at +0.85 eV. Within 1.5 eV of the Fermi level it is lowest (0.48) at −0.95 eV."]}, "run_times": {"this_property": ["Our DFT code, r²SCAN single point with density of states (10 atoms, 10×10×10 k-mesh, 19×19×19 k-mesh for the density of states): 2.5 min on 16 vCPUs (AMD EPYC)."]}}